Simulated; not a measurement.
{"reaction": "MnCp(CO)2(PF3) → MnCp(CO)2 + PF3", "what": "Loss of PF3 from dicarbonyl(cyclopentadienyl)(trifluorophosphine)manganese as a neutral molecule, in the gas", "ligands": {"Cp": "cyclopentadienyl", "CO": "carbonyl", "PF3": "trifluorophosphine"}, "about": "Each species is calculated as one uncharged molecule in vacuum, in its lowest form found, whatever its form in a real solid, liquid or vapour. Molecules are chosen to fill series, and some have never been made.", "series": ["Loss of L from MnCp(CO)2L as a neutral molecule, in the gas"], "method": {"program": "The DFT code, in Gaussian basis sets, with all electrons and scalar relativity (X2C).", "structures": "Shapes, conformers and spins were searched with the learned potential OrbMol-v2. The lowest few of each spin were then relaxed in PBE0-D3(BJ), which also gave the harmonic vibrations. That used x2c-TZVPPall on C and H, and the energies' basis on other atoms.", "energies": "Single points on those structures, each with a search for lower electronic states, in x2c-TZVPPall (quadruple zeta from K on) with added diffuse functions, and with no counterpoise correction. Open shells are unrestricted, and so is a singlet where that lowers it. Each species has the spin that is lowest in ωB97M-V, which is the main method. ωB97M(2) is a double hybrid. Its second-order term can fail badly for a partly filled d shell, above all in the first row.", "CCSD(T)": "On restricted Hartree–Fock orbitals, in x2c-TZVPPall, plus MP2's change on going to x2c-QZVPPall with added diffuse functions. Hf to Hg instead have cc-pwCVTZ-PP and cc-pwCVQZ-PP, with core potentials. The valence is correlated, with any shells just under it, and the rest is frozen. It isn't extrapolated to a complete basis.", "thermal_terms": "An ideal gas at 1 bar, of rigid rotors with PBE0-D3(BJ)'s unscaled harmonic vibrations. The entropy of modes under about 100 cm⁻¹ is damped by Grimme's formula. Only one conformer counts, so entropies and free energies of floppy molecules are rough. All the methods share these terms, and the spin–orbit shift.", "charges_and_bond_orders": "Intrinsic charges and spin populations come from the DFT code's own form of intrinsic atomic orbitals, and bond orders are Wiberg–Mayer indices in similar orbitals.", "spin_orbit_coupling": "Only degenerate radicals' first-order lowering is counted, from their PBE0 orbitals, or for a free atom from the DFT code's built-in PBE atom."}, "check_against_measurements": "On 25 measured binding enthalpies of neutral ligands (mostly CO on transition metals, and amines and ethers on group 13), ωB97M-V is off by a mean of 13 kJ/mol (12%), and misses the marks that were set beforehand. Its changes between like molecules are 52% off, and 23 of the 27 clear ones have the right sign. The other methods' mean errors are PBE0-D3(BJ) 14% (a miss), r²SCAN-D4 17% (a miss), ωB97M(2) 27% (a miss), CCSD(T) 9.9% on 18. CCSD(T)'s leaves out 2 cases with a free Cu atom or opposed spins, withheld by a rule made after this check showed that such values can be far off.", "check_of_the_search": "Of 139 random reactions that were searched again, with 2.5 times the effort and other random starts, 0 of 263 species and 2 of 32 saddles came out over 4 kJ/mol lower. The largest fall in a barrier was 41 kJ/mol (13%). The reaction enthalpies moved by a mean of 0.1 kJ/mol (0.04%). That leaves out 1 whose repeat hadn't ended.", "doubts": ["Some of these results are doubtful; see the notes after them."], "products_less_reactants": {"enthalpy_at_298_K_kJ_per_mol": {"ωB97M-V": 179.2, "PBE0-D3(BJ)": 188.9, "r²SCAN-D4": 220.4, "ωB97M(2)": 312.3, "CCSD(T)": 229.1}, "agreement": "The 5 values agree on its sign. They span 133 kJ/mol, or 74% of ωB97M-V's.", "its_parts_kJ_per_mol": {"ωB97M-V electronic energy": 190.3, "spin–orbit shift": 0.0, "PBE0-D3(BJ) zero-point energy": -13.3, "heating to 298 K": 2.1}, "PBE0-D3(BJ)_entropy_at_298_K_J_per_mol_K": 205, "ωB97M-V_Gibbs_energy_at_1_bar_kJ_per_mol": {"298 K": 118, "500 K": 75, "700 K": 33}, "D3(BJ)_dispersion's_part_of_PBE0's_value_kJ_per_mol": 21.2}, "the_broken_bond_in_PBE0-D3(BJ)": {"ligand": "PF3", "distances_Å": {"Mn–P": 2.074}, "bond_order": 0.83, "relaxed_force_constant_N_per_m": 265, "ligand's_intrinsic_charge_e": 0.12, "ligand's_Bader_charge_e": -0.06, "electronic_energy_to_part_the_unrelaxed_fragments_kJ_per_mol": 239, "their_relaxation_afterwards_kJ_per_mol": {"the rest": -39, "the ligand": 0}}, "ceilings_on_the_rate": {"method": "A rough ceiling, as no path was searched: the equilibrium constant, times the rate at which the two products would rejoin if every collision of hard spheres 5 Å across did so, and at most kT/h. A barrier to rejoining, a change of spin or the need to line up makes the real rate lower, perhaps by powers of ten. It's the forward rate alone, in the high-pressure limit, so a small molecule at a reactor's pressure can be far slower, and a surface far faster. The rates aren't checked against measurements, and an error of 10 kJ/mol changes one 8-fold at 300 °C. The methods share their entropies, whose error can be tenfold too, and isn't in the spread.", "200 °C": {"log10_of_the_rate_per_s": {"ωB97M-V": 0.8, "PBE0-D3(BJ)": -0.3, "r²SCAN-D4": -3.8, "ωB97M(2)": -13.9, "CCSD(T)": -4.7}, "spread_across_methods_in_powers_of_ten": 14.7, "in_ωB97M-V": {"set_by": "the products' parting", "ΔH_kJ_per_mol": 178, "log10_of_the_prefactor_of_exp(−ΔH/RT)_per_s": 20.4}}, "300 °C": {"log10_of_the_rate_per_s": {"ωB97M-V": 4.2, "PBE0-D3(BJ)": 3.3, "r²SCAN-D4": 0.5, "ωB97M(2)": -7.9, "CCSD(T)": -0.3}, "spread_across_methods_in_powers_of_ten": 12.1, "in_ωB97M-V": {"set_by": "the products' parting", "ΔH_kJ_per_mol": 177, "log10_of_the_prefactor_of_exp(−ΔH/RT)_per_s": 20.3}}, "400 °C": {"log10_of_the_rate_per_s": {"ωB97M-V": 6.6, "PBE0-D3(BJ)": 5.9, "r²SCAN-D4": 3.4, "ωB97M(2)": -3.7, "CCSD(T)": 2.8}, "spread_across_methods_in_powers_of_ten": 10.3, "in_ωB97M-V": {"set_by": "the products' parting", "ΔH_kJ_per_mol": 176, "log10_of_the_prefactor_of_exp(−ΔH/RT)_per_s": 20.3}}}, "species": [{"species": "MnCp(CO)2(PF3)", "name": "dicarbonyl(cyclopentadienyl)(trifluorophosphine)manganese", "formula": "C7H5F3MnO2P", "spin": "singlet", "spins_tried": ["singlet", "triplet", "quintet"], "starts_relaxed": {"by the learned potential": 38, "by DFT, until clearly higher": 5}, "in_PBE0-D3(BJ)": {"bonds_to_the_centre": [{"ligand": "Cp", "count": 1, "binds": "by 5 of its 5 possible donor atoms", "distances_Å": {"Mn–C": [2.122, 2.123, 2.125, 2.127, 2.128]}, "sum_of_those_bonds'_orders": 1.29, "ligand's_intrinsic_charge_e": -0.26}, {"ligand": "CO", "count": 2, "distances_Å": {"Mn–C": 1.772}, "bond_order": 1.03, "relaxed_force_constant_N_per_m": 344, "ligand's_intrinsic_charge_e": -0.13}, {"ligand": "PF3", "count": 1, "distances_Å": {"Mn–P": 2.074}, "bond_order": 0.83, "relaxed_force_constant_N_per_m": 265, "ligand's_intrinsic_charge_e": 0.12}], "angles_degrees": {"C–Mn–C": [93], "C–Mn–Cp": [123], "C–Mn–P": [92], "Cp–Mn–P": [124]}, "centre's_charge_e": {"intrinsic": 0.41, "Bader": 0.81}, "dipole_moment_D": 3.63, "highest_filled_level_eV": -6.95, "orbital_gap_eV": 6.32, "zero_point_energy_kJ_per_mol": 301.6, "entropy_at_298_K_J_per_mol_K": 480, "strongest_harmonic_infrared_bands_[cm⁻¹,km/mol]": [[869, 138], [881, 362], [894, 255], [2056, 981], [2101, 844]], "atoms_Å": "Mn 0.000 0.000 0.000; C -0.649 1.959 0.518; C -1.641 1.010 0.890; C -1.071 0.122 1.828; C 0.278 0.512 2.046; C 0.532 1.645 1.235; H -0.772 2.770 -0.181; H -2.650 0.969 0.513; H -1.571 -0.714 2.290; H 0.982 0.034 2.708; H 1.463 2.189 1.184; C -0.873 -0.146 -1.535; O -1.475 -0.212 -2.508; C 0.163 -1.757 0.168; O 0.247 -2.889 0.324; F 2.200 -0.842 -2.121; P 1.826 0.148 -0.972; F 2.205 1.476 -1.714; F 3.155 0.020 -0.150"}}, {"species": "MnCp(CO)2", "name": "dicarbonyl(cyclopentadienyl)manganese", "formula": "C7H5MnO2", "spin": "triplet", "⟨S²⟩_in_ωB97M-V": 2.038, "spins_tried": ["singlet", "triplet", "quintet"], "electronic_energies_of_other_low_spins_over_this_one_kJ_per_mol": {"broken-symmetry singlet (a mixture of spins, with ⟨S²⟩ = 0.27 in ωB97M-V)": {"ωB97M-V": 22.6, "PBE0-D3(BJ)": 28.7, "r²SCAN-D4": 14.8, "ωB97M(2)": -17.4}}, "starts_relaxed": {"by the learned potential": 78, "by DFT, until clearly higher": 3}, "in_PBE0-D3(BJ)": {"bonds_to_the_centre": [{"ligand": "Cp", "count": 1, "binds": "by 5 of its 5 possible donor atoms", "distances_Å": {"Mn–C": [2.129, 2.13, 2.175, 2.175, 2.177]}, "sum_of_those_bonds'_orders": 1.15, "ligand's_intrinsic_charge_e": -0.43}, {"ligand": "CO", "count": 1, "distances_Å": {"Mn–C": 1.814}, "bond_order": 0.99, "relaxed_force_constant_N_per_m": 247, "ligand's_intrinsic_charge_e": -0.15}, {"ligand": "CO", "count": 1, "distances_Å": {"Mn–C": 1.826}, "bond_order": 0.97, "relaxed_force_constant_N_per_m": 238, "ligand's_intrinsic_charge_e": -0.15}], "angles_degrees": {"C–Mn–C": [102], "C–Mn–Cp": [128, 129]}, "centre's_charge_e": {"intrinsic": 0.73, "Bader": 0.96}, "centre's_intrinsic_spin_population": 1.99, "dipole_moment_D": 2.12, "highest_filled_level_eV": -5.94, "orbital_gap_eV": 3.37, "zero_point_energy_kJ_per_mol": 265.8, "entropy_at_298_K_J_per_mol_K": 411, "strongest_harmonic_infrared_bands_[cm⁻¹,km/mol]": [[560, 95], [634, 60], [828, 60], [2018, 1912], [2112, 825]], "atoms_Å": "Mn 0.000 0.000 0.000; C -0.687 -1.581 1.326; C 0.251 -2.077 0.394; C 1.490 -1.394 0.613; C 1.300 -0.486 1.677; C -0.050 -0.577 2.096; H -1.722 -1.875 1.408; H 0.080 -2.856 -0.333; H 2.410 -1.571 0.079; H 2.036 0.197 2.072; H -0.509 0.004 2.881; C 0.334 -0.009 -1.783; O 0.580 -0.080 -2.898; C -0.917 1.564 0.215; O -1.496 2.531 0.409"}}, {"species": "PF3", "name": "phosphorus trifluoride", "formula": "F3P", "smiles": "FP(F)F", "spin": "singlet"}], "notes_on_the_results": {"doubts": ["ωB97M-V's reaction energy is 50 kJ/mol below CCSD(T)'s 240 (both electronic), so the main value is unsure.", "The reaction energy by ωB97M(2) lies 92 kJ/mol outside the range of ωB97M-V, PBE0-D3(BJ) and r²SCAN-D4. Either side may be wrong, as where one determinant describes a species badly.", "The methods disagree on the spin of MnCp(CO)2: the broken-symmetry singlet (a mixture of spins, with ⟨S²⟩ = 0.27 in ωB97M-V) is lower in ωB97M(2). Every value is for the triplet."]}, "run_times": ["search over shapes, conformers and spins, with the learned potential OrbMol-v2, 3 runs (4 to 19 atoms): 13 to 257 s each on 4 vCPUs (AMD EPYC).", "PBE0-D3(BJ) relaxations and vibrations, in the DFT code, 2 runs (15 to 19 atoms): 1,215 to 2,090 s each on 8 vCPUs (AMD EPYC).", "single points in four functionals, with PBE0's charges and bond orders, in the DFT code, 3 runs (15 to 19 atoms): 337 to 464 s each on 8 vCPUs (AMD EPYC).", "PBE0-D3(BJ) relaxations and vibrations, in the DFT code (4 atoms): 23 s on 4 vCPUs (AMD EPYC).", "single points in four functionals, with PBE0's charges and bond orders, in the DFT code (4 atoms): 13 s on 4 vCPUs (AMD EPYC).", "CCSD(T) in a triple-zeta basis, and MP2 in a quadruple-zeta one, in the DFT code, 2 runs (15 to 19 atoms): 49 to 142 s each on one H200.", "CCSD(T) in a triple-zeta basis, and MP2 in a quadruple-zeta one, in the DFT code (4 atoms): 8 s on 4 vCPUs (AMD EPYC).", "PBE0-D3(BJ) single points of the two unrelaxed fragments, in the DFT code (15 atoms): 24 s on 8 vCPUs (AMD EPYC)."]}